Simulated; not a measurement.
{"formula": "Hf2ZnC", "space_group": "R3m", "property": "plasma frequency and Fermi velocity", "method": {"name": "r²SCAN", "program": "The DFT code and BoltzTraP2 26.3.1", "known_error": "In our tests on 28 metals, its plasma frequencies missed the measured ones by 13% in the median and were mostly too high, most of all in the magnets Fe and FeSn, at 1.7 and 2.6 times the measured."}, "notes": ["BoltzTraP2 interpolated the bands from 1030 irreducible k-points. The sums over the Fermi surface are at 300 K, without spin–orbit coupling. The plasma frequency is Drude's, unscreened. All electrons are taken to have one mean free path λ, which isn't calculated. Correlations that make electrons heavier are left out."], "structure": {"cell": {"a": 3.251, "c": 21.447}, "sites": [["Hf", "3a", 0, 0, 0], ["Hf", "3a", 0, 0, 0.2162], ["Zn", "3a", 0, 0, 0.442], ["C", "3a", 0, 0, 0.6099]], "relaxed_in": "r²SCAN", "starting_structure": "a guess, made by putting other elements into a known structure and scaling its cell"}, "values": {"plasma_frequency_eV": 3.98, "rms_fermi_velocity_1e5_m_per_s": 3.79, "resistivity_times_mean_free_path_1e-16_ohm_m2": 13.6, "lowest_plasma_frequency_eV": 2.56, "highest_plasma_frequency_eV": 4.52, "resistivity_times_mean_free_path_along_best_axis_1e-16_ohm_m2": 11.2, "resistivity_times_mean_free_path_along_worst_axis_1e-16_ohm_m2": 24.2}, "ground_state": {"method": "r²SCAN", "program": "dft", "energy_above_hull_meV_per_atom": 131, "magnetic_order": "none"}, "notes_on_the_results": {"notes": ["The plasma frequency is 4.52 eV in the ab plane and 2.56 along c, with a root mean square of 3.98. On their own k-mesh, these sums have 0.69 states per eV and atom at the Fermi level.", "The resistivity times λ is 11.2 × 10⁻¹⁶ Ω m² in the ab plane and 24.2 along c, with a harmonic mean of 13.6.", "The remaining notes are on the crystal's structure and ground state.", "Another structure of this formula, one from Alexandria in space group Cmcm, lies 115 meV per atom below the crystal."]}, "run_times": {"this_property": ["r²SCAN single point with band energies, 4 runs (4 atoms, 722 k-points): from 8 s (bands at 144 k-points) to 59 s (bands at 320 k-points) on 4 vCPUs, summing to 1.8 min.", "r²SCAN single point with band energies (4 atoms, 722 k-points, bands at 1,030 k-points): 20 s on 16 vCPUs (Intel Xeon).", "BoltzTraP2, band interpolation and Boltzmann transport, 3 runs (4 atoms, 2 bands): from 3 s (144 irreducible k-points) to 8 s (1,030 irreducible k-points) on 4 vCPUs (AMD EPYC), summing to 15 s.", "Together these used 13 vCPU-minutes."]}}